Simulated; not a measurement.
{"molecule": "SiF(OMe)3", "what": "The cross section and rate for the ionisation of fluorotrimethoxysilane by electrons, with its polarisability, in the gas", "formula": "C3H9FO3Si", "ligands": {"OMe": "methoxo"}, "about": "Each species is calculated as one molecule in vacuum, in its lowest form found. Molecules are chosen to fill series, and some have never been made.", "series": ["The ions of Si(OMe)3X, in the gas", "The ions of SiFX3, in the gas", "The ions of SiF₄₋ₙ(OMe)ₙ, in the gas", "The ions of SiF(OMe)ₙ, in the gas"], "method": {"structure": "The lowest form found of the neutral, a singlet, from starts that the learned potential OrbMol-v2 proposed. It was relaxed in ωB97X-D3(BJ), in PySCF.", "cross_section": "The binary-encounter-Bethe (BEB) model of Kim and Rudd (Phys. Rev. A 50, 3954), a formula with no fitted constant, on the binding and kinetic energies of Hartree–Fock orbitals from PySCF 2.15.1. Those are in def2-TZVP. The level with the largest share (97%) of the orbital that ωB97X-D3(BJ)'s ion lacks is moved to ωB97M-V's vertical ionisation energy, as is any that lies above that, and the others keep Hartree–Fock's energies, which are often too deep. The rates depend strongly on those levels, so they're rougher than the peak. It's the total over all the ions that a collision gives, but leaves out excitation followed by autoionisation. Orbitals of like energies are listed together. Atoms beyond Ne have that basis uncontracted, and SBKJC core potentials, after Huo and Kim (Chem. Phys. Lett. 319, 576). Ionisation from those cores is left out.", "on_G₀W₀'s_levels": "The same sum, on ωB97X-D3(BJ)'s orbitals in that basis, with their binding energies from PySCF's G₀W₀ (density-fitted, by analytic continuation), and with no level moved. Each estimates a band of the photoelectron spectrum, without spin–orbit coupling, though beyond about 20 eV a real band often breaks up into satellites. Levels that DFT puts deeper than 40 eV only keep DFT's energies, and are marked so. A level's make-up is Löwdin's, in the free atoms' orbitals.", "dipole_and_polarisability": "ωB97M-V without its VV10 term, in PySCF, with all electrons in x2c-TZVPPall and diffuse functions. The polarisability is the electronic part alone, from the dipole in small static fields."}, "checks_against_measurements": ["On 13 measured peak cross sections of main-group molecules (etchants, CO2 and halides of Si, Ga, Ge and Sn), BEB on Hartree–Fock's levels is off by a mean of 1.54 Å² (20.6%), and it misses the limits that were set beforehand (20% in values, 50% in their differences, and 85% of those with the right sign). Its mean signed error is -9.8%, and its largest is 3.71 Å². Its differences between related molecules are 38% off, and 10 of the 11 that are clearly not zero have the right sign. On those 13, BEB on G₀W₀'s levels is off by 22.7%, and misses the limits too. On 7 more (alcohols, oxides of nitrogen and C2H2), which are too few to judge, the two are off by 12.5% and 20.6%, or 16.1% and 19.5% with a rough value for SiMe4.", "The rates, and the cross sections away from the peak, aren't checked.", "On 240 measured photoelectron bands up to 20 eV, of 50 small closed-shell molecules with no metal (matched in order), G₀W₀ is off by a mean of 0.24 eV (1.6%) and at most 1.0 eV, which passes the limit of 3% that was set beforehand. On 58 measured first bands of closed shells, many with heavy atoms, G₀W₀ is off by a mean of 0.15 eV (1.3%) and at most 0.5 eV, which passes the limit of 3% that was set beforehand. Radicals' aren't checked.", "On 16 measured polarisabilities (of hydrides, halides, three metallocenes and OsO4), ωB97M-V is off by a mean of 0.31 Å³ (3.6%), which passes the limit of 6% that was set beforehand, as do its trends. It had no case like this one, so this counts as unchecked."], "vertical_ionisation_energy_eV": {"ωB97M-V": 10.93, "PBE0-D3(BJ)": 10.4, "r²SCAN-D4": 9.92, "B2GP-PLYP-D3(BJ)": 11.18, "CCSD(T)": 11.23}, "Hartree–Fock_orbitals_[binding_eV,kinetic_eV,electrons]": [[12.6, 52.6, 4, "moved to the ionisation energy"], [13.0, 50.1, 2], [13.3, 48.9, 6], [16.4, 39.1, 2], [16.5, 46.2, 4], [17.0, 51.7, 4], [17.2, 41.3, 2], [17.6, 52.8, 4], [18.8, 55.2, 6], [20.6, 59.4, 2], [25.2, 42.2, 4], [25.8, 39.9, 2], [36.7, 70.7, 4], [37.5, 66.9, 2], [43.0, 101.8, 2], [307.1, 436.0, 6], [559.4, 794.3, 6], [715.1, 1013.4, 2]], "BEB_cross_section_Å²": {"12 eV": 0.166, "15 eV": 1.01, "20 eV": 3.47, "30 eV": 8.49, "50 eV": 13.5, "70 eV": 15.1, "100 eV": 15.4, "200 eV": 13.1, "500 eV": 8.07, "1000 eV": 4.99}, "its_peak": {"eV": 91, "Å²": 15.5}, "BEB_rate_coefficient_for_Maxwellian_electrons_m³_per_s": {"kT = 2 eV": {"value": 1.5e-16, "with_the_methods'_highest_and_lowest_ionisation_energies": [1.3e-16, 2.3e-16]}, "kT = 3 eV": {"value": 1.5e-15, "with_the_methods'_highest_and_lowest_ionisation_energies": [1.4e-15, 2e-15]}, "kT = 5 eV": {"value": 1.3e-14, "with_the_methods'_highest_and_lowest_ionisation_energies": [1.2e-14, 1.5e-14]}, "kT = 10 eV": {"value": 8.2e-14, "with_the_methods'_highest_and_lowest_ionisation_energies": [8.1e-14, 8.8e-14]}}, "on_G₀W₀'s_levels": {"G₀W₀_levels_[binding_eV,kinetic_eV,electrons,make-up]": [[11.4, 57.2, 4, "71% O 2p"], [11.8, 54.0, 2, "66% O 2p"], [12.2, 53.7, 6, "57% O 2p"], [15.2, 68.5, 4, "67% F 2p"], [15.4, 36.8, 2, "47% C 2p, 24% O 2p"], [15.7, 47.9, 4, "38% O 2p, 34% C 2p"], [16.0, 40.9, 4, "40% C 2p, 24% O 2p"], [16.1, 38.7, 2, "40% C 2p, 29% O 2p"], [17.1, 45.2, 4, "42% O 2p, 26% C 2p"], [17.2, 61.1, 2, "46% F 2p, 25% O 2p"], [18.7, 51.3, 2, "29% O 2p, 22% F 2p"], [22.7, 44.2, 4, "38% C 2s, 31% H 1s"], [23.2, 41.1, 2, "37% C 2s, 26% H 1s"], [31.4, 71.0, 4, "66% O 2s"], [32.1, 67.3, 2, "63% O 2s"], [37.0, 101.3, 2, "85% F 2s"], [281.0, 435.6, 6, "99% C 1s", "DFT's"], [523.0, 793.8, 6, "100% O 1s", "DFT's"], [673.3, 1012.8, 2, "100% F 1s", "DFT's"]], "BEB_cross_section_Å²": {"12 eV": 0.0939, "15 eV": 1.21, "20 eV": 4.43, "30 eV": 10.0, "50 eV": 15.4, "70 eV": 17.0, "100 eV": 17.2, "200 eV": 14.5, "500 eV": 8.86, "1000 eV": 5.47}, "its_peak": {"eV": 88, "Å²": 17.3}, "BEB_rate_coefficient_for_Maxwellian_electrons_m³_per_s": {"kT = 2 eV": 1.8e-16, "kT = 3 eV": 1.9e-15, "kT = 5 eV": 1.6e-14, "kT = 10 eV": 9.7e-14}, "agreement": "Its first level, at 11.38 eV, is 4% above ωB97M-V's vertical ionisation energy. Its peak is 12% above that on Hartree–Fock's levels, and its rate at kT = 3 eV is 23% above theirs."}, "in_ωB97M-V": {"dipole_moment_D": 0.2, "mean_polarisability_Å³": 10.7}, "atoms_in_ωB97X-D3(BJ)_Å": "Si 0.000 0.000 0.000; F -0.351 -1.408 -0.684; C 0.276 -1.047 2.447; O -0.330 -0.097 1.580; H 1.366 -0.892 2.498; H -0.150 -0.915 3.452; H 0.075 -2.078 2.109; C -2.326 1.126 -0.685; O -0.905 1.147 -0.693; H -2.685 1.997 -1.252; H -2.713 1.186 0.345; H -2.713 0.209 -1.160; C 2.167 0.387 -1.519; O 1.572 0.303 -0.230; H 1.740 1.225 -2.094; H 3.245 0.558 -1.387; H 2.022 -0.548 -2.085", "run_times": ["ωB97X-D3(BJ) relaxations of a neutral species, with its vibrations, and its single points in four functionals and with spin–orbit coupling, and its ions at that structure, its Hartree–Fock orbitals and its dipole in small fields, in PySCF (17 atoms): 914 s on 8 vCPUs (AMD EPYC).", "ωB97X-D3(BJ) single points of a neutral and its cation, with the neutral's Hartree–Fock orbitals and G0W0 levels, in PySCF (17 atoms): 112 s on 8 vCPUs (AMD EPYC)."]}